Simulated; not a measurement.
{"formula": "SeCl4", "space_group": "C2/c", "property": "relaxed structure and ground state", "method": {"name": "optB88-vdW", "program": "VASP 6.6.1", "in_general": "The crystal is relaxed with density functional theory in VASP, a plane-wave PAW code, using optB88-vdW, a nonlocal van der Waals functional, with spin. DFT starts from a learned potential's guess (PET-MAD or PET-OMat) where that lies near the starting structure, and from the starting structure too where the guess goes far. A few collinear magnetic orders are tried wherever a moment survives, and the relaxation keeps the starting symmetry unless such an order lowers it. All this is at 0 K, for perfectly ordered crystals, without zero-point energy, spin–orbit coupling or a Hubbard U. VASP gives the energies, forces and stresses, and our own optimiser moves the atoms and the cell, with the stress corrected for the finite cutoff."}, "structure": {"cell": {"a": 16.288, "b": 10.004, "c": 14.611, "beta": 116.75}, "sites": [["Se", "8f", 0.0015, 0.2308, 0.3924], ["Se", "8f", 0.1421, 0.4768, 0.8197], ["Cl", "8f", 0.0006, 0.4932, 0.8753], ["Cl", "8f", 0.0003, 0.0076, 0.3754], ["Cl", "8f", 0.1118, 0.2451, 0.0621], ["Cl", "8f", 0.1177, 0.2436, 0.5496], ["Cl", "8f", 0.1285, 0.252, 0.8097], ["Cl", "8f", 0.1296, 0.2478, 0.3147], ["Cl", "8f", 0.2424, 0.4932, 0.7543], ["Cl", "8f", 0.2434, 0.4837, 0.9863]], "relaxed_in": "optB88-vdW", "starting_structure": "a measured one from the Crystallography Open Database", "before_relaxation": {"space_group": "C2/c", "cell": {"a": 16.548, "b": 9.81, "c": 15.029, "beta": 116.95}, "sites": [["Se", "8f", 0.0031, 0.2327, 0.3896], ["Se", "8f", 0.1404, 0.4714, 0.8175], ["Cl", "8f", 0.0012, 0.486, 0.8734], ["Cl", "8f", 0.0019, 0.0126, 0.3757], ["Cl", "8f", 0.1036, 0.2456, 0.0665], ["Cl", "8f", 0.114, 0.2448, 0.5376], ["Cl", "8f", 0.1299, 0.2492, 0.8092], ["Cl", "8f", 0.1309, 0.2475, 0.3143], ["Cl", "8f", 0.2363, 0.4841, 0.7573], ["Cl", "8f", 0.239, 0.4748, 0.9737]]}}, "values": {"volume_Å3_per_atom": 26.58, "density_g_per_cm3": 2.76, "formation_energy_eV_per_atom": -0.554, "band_gap_eV": 2.71, "least_direct_gap_eV": 2.73, "magnetic_order": "none"}, "measured": ["Measured at an unlisted temperature: a = 16.548 Å, b = 9.810 Å, c = 15.029 Å and β = 116.95° (Zeitschrift für Naturforschung B 36, 1516, 1981; COD 7221331). The relaxed volume is 2.2% smaller. In the measured cell, the relaxed fractional coordinates put every atom within 0.19 Å of its measured place. One Se atom's 3 nearest Cl in the measured crystal lie at a mean of 2.16 Å, and in the relaxed one the same atoms lie at a mean of 2.23 Å. Either the calculation or the measurement may be at fault, since published coordinates are often much less sure than the cell."], "notes_on_the_results": {"notes": ["Relaxed SeCl₄: space group C2/c, 40 atoms in the primitive cell, 26.58 Å³ per atom, 2.76 g/cm³", "Neighbours: Se1 and Se2 have 6 Cl (3 at 2.23 to 2.26 and 3 at 2.75 to 2.82 Å) [SeCl₃ trigonal pyramid]. Cl1 and Cl6 have 3 Se at 2.75 to 2.82 Å. Cl2, Cl3, Cl4, Cl5, Cl7 and Cl8 have 1 Se at 2.23 to 2.26 Å.", "The strongest bonds, judged by their lengths, form separate Se₄Cl₁₆ groups, and the shortest contact between those is Cl–Cl at 3.53 Å.", "Formation energy: −0.554 eV per atom, from trigonal Se (space group P3_121) and Cl₂ molecules.", "Magnetism: no moments survive from a start with parallel spins.", "Band gap (optB88-vdW): 2.71 eV, indirect, from a point near k = (0.78, 0.05, −0.67) to the zone-boundary point k = (0.5, 0.5, 0). The least direct gap is 2.73 eV, at a point near k = (0, 0.48, 0). Here k is in the reciprocal axes of the conventional cell."]}, "run_times": {"this_calculation": ["The learned potential PET-MAD, first guess at the structure, which DFT may not use (40 atoms): 12 s on 4 vCPUs (AMD EPYC).", "VASP, optB88-vdW single point (40 atoms, 9 k-points, spin-polarised, light settings): 2.8 min on 32 vCPUs (AMD EPYC).", "The learned potential PET-OMat, finite-difference Hessian to precondition DFT's relaxation, 2 runs (40 atoms): 13 s each on 4 vCPUs (AMD EPYC).", "VASP, optB88-vdW relaxation, 2 runs (40 atoms): 8.5 min (24 k-points, 3 steps) and 11 min (9 k-points, 7 steps) on 32 vCPUs (AMD EPYC).", "VASP, optB88-vdW single point with band energies (40 atoms, 15 k-points, bands at 130 k-points): 15 min on 32 vCPUs (AMD EPYC).", "Together these used 20 vCPU-hours."]}}